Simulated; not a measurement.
{"formula": "Hg2CdTe2Se", "space_group": "Cmc2_1", "property": "Seebeck coefficient against doping and temperature", "of": {"carriers": "electrons"}, "method": {"name": "Boltzmann equation at a constant relaxation time, on HSE06's bands with spin–orbit coupling, as our own script fitted them to its levels and r²SCAN's", "program": "The DFT code and BoltzTraP2 26.3.1", "known_error": "In our tests on five undoped semimetals at 300 K, it had the wrong sign in two, and missed the measured coefficients by 8 to 79 μV/K, while it gave another, Fe₂VAl, a false gap of about 1 eV. In later tests with the DFT code on ScAs and WSi₂, whose bands overlap by over 1 eV, it had the right signs, and missed their small coefficients by up to 7 μV/K. In our tests on 16 doped crystals with gaps under 1 eV in r²SCAN, it missed 66 measured coefficients by 20 μV/K in the median, and nine in ten by under 70."}, "notes": ["BoltzTraP2 interpolated the bands from 102 k-points that symmetry leaves distinct, and misses further points near the edges by about 4 meV.", "The undoped values hang on the gap, and the coefficient above all on the assumption that electrons and holes have the same relaxation time. At 300 K they hold only for a perfect crystal, since a real one's defects can outnumber so few carriers.", "Each mass is that of one parabolic band with as many electrons and the same conductivity or Seebeck coefficient. Those are of the electrons alone, and count the undoped crystal's own among them.", "The values without an axis are for grains of all orientations side by side.", "While one sign of carrier conducts, the coefficient depends on how the relaxation time changes with energy, and not on its length. The second set of values has scattering in proportion to the density of states, which in doped crystals missed measurements by more, nearly always falling short, and sometimes had the wrong sign.", "Doping only moves the Fermi level in the static crystal's bands, which is crude at 10²¹ per cm³. Phonon drag and polarons are left out, and whether the crystal can be so doped or so heated isn't calculated."], "caution": "Some of these results are doubtful; see the notes after them.", "values": {"net_doping_per_cm3": [1e+18, 1e+19, 1e+20, 1e+21], "seebeck_coefficient_microvolt_per_K": {"300 K": [-102, -37, null, null], "600 K": [-171, -74, null, null], "900 K": [-152, -108, null, null]}, "seebeck_coefficient_with_scattering_by_density_of_states_microvolt_per_K": {"300 K": [-45, -4, null, null], "600 K": [-99, -13, null, null], "900 K": [-101, -29, null, null]}, "seebeck_coefficient_by_axis_microvolt_per_K": {"a": {"300 K": [-100, -37, null, null], "600 K": [-169, -73, null, null], "900 K": [-151, -107, null, null]}, "b": {"300 K": [-101, -37, null, null], "600 K": [-170, -73, null, null], "900 K": [-149, -107, null, null]}, "c": {"300 K": [-104, -39, null, null], "600 K": [-175, -76, null, null], "900 K": [-157, -111, null, null]}}, "conductivity_over_relaxation_time_1e18_per_ohm_m_s": {"300 K": [0.59, 3.4, null, null], "600 K": [0.55, 3.3, null, null], "900 K": [0.94, 3.1, null, null]}, "conductivity_over_relaxation_time_by_axis_1e18_per_ohm_m_s": {"a": {"300 K": [0.62, 3.5, null, null], "600 K": [0.57, 3.3, null, null], "900 K": [0.96, 3.2, null, null]}, "b": {"300 K": [0.58, 3.3, null, null], "600 K": [0.54, 3.1, null, null], "900 K": [0.91, 3.0, null, null]}, "c": {"300 K": [0.58, 3.5, null, null], "600 K": [0.55, 3.4, null, null], "900 K": [0.94, 3.2, null, null]}}, "undoped_seebeck_coefficient_microvolt_per_K": {"300 K": -362, "600 K": -194, "900 K": -144}, "undoped_seebeck_coefficient_with_scattering_by_density_of_states_microvolt_per_K": {"300 K": -381, "600 K": -174, "900 K": -117}, "undoped_seebeck_coefficient_by_axis_microvolt_per_K": {"a": {"300 K": -346, "600 K": -190, "900 K": -143}, "b": {"300 K": -354, "600 K": -189, "900 K": -140}, "c": {"300 K": -389, "600 K": -203, "900 K": -150}}, "undoped_conductivity_over_relaxation_time_1e18_per_ohm_m_s": {"300 K": 0.0076, "600 K": 0.22, "900 K": 0.77}, "undoped_conductivity_over_relaxation_time_by_axis_1e18_per_ohm_m_s": {"a": {"300 K": 0.0082, "600 K": 0.23, "900 K": 0.8}, "b": {"300 K": 0.0075, "600 K": 0.21, "900 K": 0.75}, "c": {"300 K": 0.0072, "600 K": 0.21, "900 K": 0.77}}, "undoped_carriers_of_each_sign_per_cm3": {"300 K": 9500000000000000.0, "600 K": 3.7e+17, "900 K": 1.7e+18}, "fermi_level_above_the_conduction_band_bottom_eV": {"300 K": [0.09, 0.31, null, null], "600 K": [0.06, 0.29, null, null], "900 K": [0.08, 0.27, null, null]}, "conductivity_mass_in_electron_masses": {"300 K": [0.048, 0.083, null, null], "600 K": [0.056, 0.086, null, null], "900 K": [0.071, 0.092, null, null]}, "seebeck_mass_in_electron_masses": {"300 K": [0.037, 0.058, null, null], "600 K": [0.042, 0.059, null, null], "900 K": [0.05, 0.062, null, null]}, "highest_power_factor_over_relaxation_time_1e10_W_per_m_K2_s": {"300 K": 0.63, "600 K": 1.9, "900 K": 3.7}, "doping_at_that_power_factor_per_cm3": {"300 K": 5e+17, "600 K": 4e+18, "900 K": 1e+19}, "seebeck_coefficient_at_that_power_factor_microvolt_per_K": {"300 K": -134, "600 K": -107, "900 K": -97}, "with_a_coefficient_of_at_least_100_microvolt_per_K": {"highest_power_factor_over_relaxation_time_1e10_W_per_m_K2_s": {"900 K": 3.7}, "doping_at_that_power_factor_per_cm3": {"900 K": 1e+19}, "seebeck_coefficient_at_that_power_factor_microvolt_per_K": {"900 K": -101}}, "gap_of_these_bands_eV": 0.25}, "structure": {"cell": {"a": 13.534, "b": 7.8, "c": 7.412}, "sites": [["Hg", "8b", 0.162, 0.1741, 0], ["Cd", "4a", 0, 0.3512, 0.4734], ["Te", "8b", 0.1625, 0.1696, 0.6183], ["Se", "4a", 0, 0.3384, 0.1166]], "relaxed_in": "r²SCAN+rVV10", "starting_structure": "a calculated one from the Alexandria database"}, "ground_state": {"method": "r²SCAN+rVV10", "program": "dft", "energy_above_hull_meV_per_atom": 36, "magnetic_order": "none"}, "notes_on_the_results": {"notes": ["The bands are r²SCAN's, corrected by a fit to HSE06's own levels at 50 k-points. Near the edges the fit misses a point that is left out of it by about 16 meV, on average.", "The bands have a gap of 0.25 eV, against next to no gap or overlap in r²SCAN with spin–orbit coupling.", "Within 0.3 eV of their bottom, the conduction bands have minima at Γ (one valley).", "If the real crystal has a gap, even HSE06 may leave it too narrow or closed, since the structure was relaxed without one, which can move the bonds that set it.", "The undoped crystal's own electrons and holes change the coefficient by 10 μV/K or more up to 10¹⁸ per cm³ at 600 K and up to 10¹⁸ at 900 K, and the second set's often at heavier doping and lower temperature too. Those values hang on the gap, and on giving electrons and holes the same relaxation time.", "A null Seebeck coefficient at one doping is where the Fermi level would lie over 0.5 eV beyond the gap, which wasn't calculated.", "The highest power factor is sought among the dopings of 10¹⁷ to 10²¹ per cm³ that give the coefficient the carriers' own sign, and leave the Fermi level within 0.5 eV of the gap. At 900 K its coefficient is under 100 μV/K in size, so the carriers' own conduction of heat would leave a poor thermoelectric.", "The remaining notes are on the crystal's structure and ground state.", "The ground state's bands, in r²SCAN+rVV10, touch or overlap only slightly, and that functional can close a real gap."]}, "run_times": {"this_property": ["r²SCAN single point (12 atoms, 3×3×3 k-mesh): 14 s on 4 vCPUs (AMD EPYC).", "r²SCAN single point (12 atoms, 240 k-points): 23 s on 16 vCPUs (AMD EPYC).", "r²SCAN single point with band energies (12 atoms, 120 k-points, bands at 122 k-points): 32 s on 16 vCPUs (AMD EPYC).", "r²SCAN single point with band energies, 2 runs (12 atoms, 120 k-points, bands at 4 k-points): 39 s each on 4 vCPUs (AMD EPYC).", "r²SCAN+SOC single point with band energies, 7 runs (12 atoms, 128 k-points): from 48 s (bands at 8 k-points) to 1.9 min (bands at 69 k-points) on 16 vCPUs (AMD EPYC), summing to 7.8 min.", "Gaussian-process model of a hybrid's correction to the bands, 4 runs: 1 to 2 s each on 4 vCPUs (AMD EPYC), summing to 7 s.", "HSE06+SOC single point with band energies, 7 runs (12 atoms, 3×3×3 k-mesh, bands at 6 k-points, light settings): 5.0 to 7.2 min each on 16 vCPUs (AMD EPYC), summing to 41 min.", "BoltzTraP2, band interpolation and Boltzmann transport (12 atoms, 10 bands, 102 irreducible k-points): 8 s on 4 vCPUs (AMD EPYC).", "BoltzTraP2, band interpolation and search for valleys (12 atoms, 10 bands, 102 irreducible k-points): 6 s on 4 vCPUs (AMD EPYC).", "Together these used 13 vCPU-hours."]}}